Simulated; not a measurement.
{"formula": "C20H14N2O2", "space_group": "P-1", "property": "point defect", "of": {"defect": "S on O's site", "site": ["O", "2i", 0.4129, 0.4714, 0.7319]}, "method": {"name": "DD-RSH-CAM supercell at one k-point, with the atoms held where r²SCAN+rVV10 left them after a search in PBEsol, and corrected for its size", "program": "VASP 6.6.1, with our DFT code for the band gap and the permittivities, and pydefect 0.10.1 for the correction"}, "notes": ["Charges from +2 to −2 were calculated, in a supercell of 152 atoms whose images lie 9.7 Å apart. There, at one mean-value k-point, away from Γ, VASP relaxed 15 defect structures with PBEsol, and then, with r²SCAN+rVV10, the best at each charge that the defect held. A relaxation stops, often at its first step in the second functional, once it is predicted to gain under 4 meV more in the first or 8 meV in the second, and that gain is counted. One that runs out of steps may have up to 50 meV left. The size correction (after Kumagai and Oba) uses a static permittivity of 2.7 to 4.7 by axis. Of two sites it is on the one that is lowest at a charge of 0, by 0.01 eV in PBEsol. Its other charges were started only there, and on another site its levels may differ.", "An electron that might trap itself beside it wasn't sought. Only the nearest neighbours are listed, so longer bonds may be left out.", "In our tests on nine oxides of Zn, Cd or main-group metals, DD-RSH-CAM's gap was always wider than the measured one, by 0.7 eV on average. So this gap may be too wide, and levels may lie nearer one edge or both than is given."], "caution": "Some of these results are doubtful; see the notes after them.", "structure": {"cell": {"a": 5.79, "b": 8.641, "c": 14.872, "alpha": 74.18, "beta": 80.84, "gamma": 81.81}, "sites": [["C", "2i", 0.0065, 0.2433, 0.3173], ["C", "2i", 0.0254, 0.8387, 0.7533], ["C", "2i", 0.0552, 0.7647, 0.5233], ["C", "2i", 0.0635, 0.0219, 0.8786], ["C", "2i", 0.0952, 0.2975, 0.6312], ["C", "2i", 0.1114, 0.778, 0.358], ["C", "2i", 0.1157, 0.505, 0.1361], ["C", "2i", 0.1424, 0.0494, 0.1144], ["C", "2i", 0.148, 0.3171, 0.465], ["C", "2i", 0.1588, 0.1403, 0.1761], ["C", "2i", 0.173, 0.361, 0.3027], ["C", "2i", 0.1853, 0.8109, 0.4336], ["C", "2i", 0.1838, 0.6095, 0.0504], ["C", "2i", 0.2246, 0.3434, 0.5443], ["C", "2i", 0.2288, 0.9181, 0.7445], ["C", "2i", 0.251, 0.4678, 0.2112], ["C", "2i", 0.2479, 1.005, 0.8093], ["C", "2i", 0.3926, 0.6803, 0.0374], ["C", "2i", 0.4557, 0.548, 0.1982], ["C", "2i", 0.4736, 0.3493, 0.8894], ["H", "2i", 0.0478, 0.5481, 0.8533], ["H", "2i", 0.0757, 0.095, 0.9261], ["H", "2i", 0.0748, 0.6371, -0.0059], ["H", "2i", 0.1509, 0.3216, 0.6918], ["H", "2i", 0.2103, 0.8127, 0.2886], ["H", "2i", 0.2901, 0.0308, 0.0623], ["H", "2i", 0.3198, 0.1931, 0.1723], ["H", "2i", 0.3393, 0.8742, 0.4252], ["H", "2i", 0.3132, 0.293, 0.8974], ["H", "2i", 0.3393, 0.8782, 0.6265], ["H", "2i", 0.3814, 0.4043, 0.5348], ["H", "2i", 0.4048, 0.0656, 0.8002], ["H", "2i", 0.4481, 0.7608, 0.9699], ["H", "2i", 0.5105, 0.5276, 0.6731], ["O", "2i", 0.4129, 0.4714, 0.7319], ["O", "2i", 0.4048, 0.9165, 0.674], ["N", "2i", 0.1132, 0.805, 0.5981], ["N", "2i", 0.2521, 0.3814, 0.3771]], "relaxed_in": "r²SCAN+rVV10", "starting_structure": "a measured one from the Crystallography Open Database"}, "values": {"host_band_gap_eV": 3.75, "stable_charges": [0], "further_charges_may_be_stable": true, "transition_levels": []}, "ground_state": {"method": "r²SCAN+rVV10", "program": "our DFT code", "energy_above_hull_meV_per_atom": 206, "magnetic_order": "none"}, "notes_on_the_results": {"notes": ["VASP then ran DD-RSH-CAM on two of the defect's structures and on the perfect cell, with the atoms held. Those are the states that were stable in r²SCAN or might become so, and the hybrid hasn't tested any other charge. The valence-band top is the perfect cell's highest level, moved by r²SCAN's step from its k-point to the true top, and the gap of 3.8 eV is DD-RSH-CAM's by our DFT code. DD-RSH-CAM's share of exact exchange falls from 100% at short range to 29% at long range, which is the inverse of the crystal's electronic permittivity, and is half way between at 0.4 Å.", "A charge of +1 isn't counted, since its last carriers may belong to the host, and stay near the defect only in so small a cell. But it may be a real state of the defect.", "As the Fermi level rises through the gap, the defect's charge seems to go from +1 to 0. (+1/0) isn't settled, and came out 0.64 eV above the valence-band top and 3.11 eV below the conduction-band bottom. No negative state was found to be stable in the gap.", "Counting from the valence-band top, the study from r²SCAN+rVV10's energies, in HSE06's gap of 2.6 eV, has no level in the gap.", "At a charge of 0, it has 1 C at 1.72 Å and 1 H at 1.82 Å, where O had 1 H at 1.00 Å and 1 C at 1.34 Å, and lies 0.3 Å off the site, and one H atom has moved 0.7 Å away from the defect's site. At a charge of +1, with one unpaired electron and 33% of the atoms' spin on one S, it has 1 C at 1.71 Å and 1 H at 1.95 Å, where O had 1 H at 1.00 Å and 1 C at 1.34 Å, and lies 0.3 Å off the site, and one H atom has moved 0.8 Å away from the defect's site.", "At a charge of +1, DD-RSH-CAM leaves a force of 1.5 eV/Å, net of any in the perfect cell, on an atom, so that state might gain up to some tenths of an eV by relaxing.", "The remaining notes are on the crystal's structure and ground state.", "In our tests on crystals of molecules, so narrow a gap in r²SCAN+rVV10 was typically 25 to 40% narrower than HSE06's, which may itself be too narrow."], "on_the_method": {"known_error": "This sort of defect wasn't checked systematically, but donors' levels deeper than 0.1 eV were 0.4 eV from measured ones on average, and anion vacancies' 0.2 eV."}}, "run_times": {"this_property": ["Our DFT code, r²SCAN DFPT permittivity and Born charges with their ground state (76 atoms, 24 k-points, further k-points of its own for the field's response): 64 s on 16 vCPUs (Intel Xeon).", "Our DFT code, RPA@r²SCAN dielectric matrix at one q-point with its ground state (76 atoms, 2 k-points, 2,932 empty bands, 100 eV screening cutoff): 5.4 min on 16 vCPUs (Intel Xeon).", "Our DFT code, DD-RSH-CAM single point (76 atoms, 18 k-points): 6.7 min on 32 vCPUs (Intel Xeon).", "Our DFT code, DD-RSH-CAM's screened stand-in single point with band energies (76 atoms, 18 k-points, bands at 4 k-points): 8.6 min on 32 vCPUs (AMD EPYC).", "Our DFT code, r²SCAN single point, 2 runs (76 atoms): 13 s (18 k-points) and 25 s (64 k-points) on 16 vCPUs (Intel Xeon).", "Our DFT code, r²SCAN single point with band energies, 3 runs (76 atoms): from 19 s (30 k-points, bands at 4 k-points) to 38 s (18 k-points, bands at 70 k-points) on 16 vCPUs (Intel Xeon), summing to 79 s.", "Our DFT code, HSE06 single point with band energies (76 atoms, 18 k-points, bands at 4 k-points): 6.3 min on 32 vCPUs (Intel Xeon).", "Our DFT code, r²SCAN DFPT Γ-point phonons, permittivity and Born charges with their ground state (76 atoms, 24 k-points, further k-points of its own for the field's response): 4.9 min on 16 vCPUs (Intel Xeon).", "pydefect, finite-size charge corrections, 13 runs: 2 to 3 s each on 4 vCPUs, summing to 29 s.", "Its runs, timed or not, include those on the perfect crystal, and the semilocal search for the defect's structures."]}}